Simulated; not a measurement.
{"formula": "Ni2HfSb", "space_group": "P6_3/mmc", "property": "dilute substitutional solute", "of": {"solute": "Mn"}, "method": {"name": "r²SCAN supercell, relaxed in a fixed cell and corrected for its strain", "program": "dft", "known_error": "In pure non-magnetic metals, plain r²SCAN missed 22 measured heats of solution by 0.13 eV on average and up to 0.5, 32 changes of volume by 0.6 Å³ and up to 3.8, with transition metals' the worst, and 18 bindings with a vacancy by 0.07 eV and up to 0.2, and all three heats at saturation were 0.3 to 0.7 eV too high; no compound was checked."}, "notes": ["One atom of Mn took the place of one of Hf or Sb or Ni in a supercell of 64 atoms that repeats every 11.0 Å, and the atoms were relaxed in the fixed cell. Each of three unlike sites was calculated.", "The values leave out spin–orbit coupling."], "caution": "The crystal's structure or ground state is in some doubt; see the notes after the results.", "structure": {"cell": {"a": 4.178, "c": 8.232}, "sites": [["Ni", "4f", "1/3", "2/3", 0.5966], ["Hf", "2c", "1/3", "2/3", 0.25], ["Sb", "2a", 0, 0, 0]], "relaxed_in": "r²SCAN", "starting_structure": "a calculated one from the Materials Project"}, "values": {"replaces": "Hf", "heat_of_solution_from_its_element_eV": 0.1, "chemical_potential_of_the_replaced_atom_for_that_heat_from_its_element_eV": -1.78, "heat_of_solution_at_saturation_eV": 0.73, "change_of_volume_Å3_per_solute_atom": -1.9, "solute_moment_μB": 4.2}, "ground_state": {"method": "r²SCAN", "program": "dft", "energy_above_hull_meV_per_atom": 50, "magnetic_order": "none"}, "notes_on_the_results": {"notes": ["Its heat of solution on Hf is 0.10 eV, counted from antiferromagnetic δ-Mn (space group Im-3m, lower in r²SCAN than its usual form). By these energies the host lies above a mixture of other phases, and so can't grow in equilibrium. The conditions that those would set stand in for its growth, with a chemical potential, counted from the element at 0 K, of −1.78 eV for Hf. The heat would be 0.35 eV on Sb and 0.92 eV on Ni. At saturation the heat on Hf is 0.73 eV, with chemical potentials, counted from the elements at 0 K, of −0.63 eV for Mn and −1.78 eV for Hf, in equilibrium with solid NiSb from the Materials Project, solid Hf₃Ni₄Sb₄ from OQMD and solid MnNiSb from the Materials Project. That heat depends on how stable solid Hf₃Ni₄Sb₄ really is, for which only a predicted structure was used. The higher the heat at saturation, the less dissolves. The host lies 50 meV per atom above its competing phases of other formulas, and is taken as level with them for the chemical potentials, which is a convention: setting them by the host and some of those phases could move a heat by many times that much.", "With the Mn on Hf, relaxing moves the nearest atoms: 8 Ni by 0.02 Å outwards; 6 Sb by 0.03 Å inwards. The Mn stays on the site, and as nearest neighbours has 8 Ni at 2.75 to 2.87 Å and 6 Sb at 3.14 Å. By the cell's stress and the host's bulk modulus, each atom of Mn would shrink the crystal by 1.9 Å³, or 12% of a mean atom's volume. The Mn has a moment of 4.16 μB. A real solute's may fluctuate or be screened, which this calculation can't show, and its size and heat depend on it. The cell has a net moment of 3.32 μB, along the solute's.", "On Sb the Mn would change the volume by −3.3 Å³, has a moment of 3.79 μB, and has 6 Ni at 2.46 Å. On Ni it would change the volume by +5.1 Å³, has a moment of 3.12 μB, and has 4 Ni at 2.41 to 2.86 Å, 3 Sb at 2.58 Å and 4 Hf at 2.81 to 2.90 Å.", "No site between the atoms was calculated. Each cell was relaxed again after the Mn had been pushed 0.3 Å off its place, so that no symmetry could hold it. That gained no more than 0.02 eV. A lower form may still have been missed. Zero-point motion and the entropy of vibrations are left out.", "The remaining notes are on the crystal's structure and ground state.", "Learned potentials relaxed some other structures of this formula and put them higher, and DFT didn't calculate them, so one may still be lower."]}, "run_times": {"this_property": ["Choice of a supercell: 3 s on 16 vCPUs (Intel Xeon).", "r²SCAN single point, 3 runs (8 atoms, 1,152 k-points): 28 to 42 s each on 4 vCPUs, summing to 99 s.", "r²SCAN single point, 6 runs (64 atoms, spin-polarised): from 62 s (16 k-points) to 9.1 min (144 k-points) on 16 vCPUs (AMD EPYC), summing to 24 min.", "r²SCAN relaxation in a fixed cell, 12 runs (64 atoms, 16 k-points): from 35 s (4 steps) to 4.4 min (spin-polarised, 5 steps) on 16 vCPUs (AMD EPYC), summing to 25 min.", "Together these used 13 vCPU-hours.", "Its runs, timed or not, include those on the perfect crystal, but not any shared ones behind its elements' energies and its competing phases."]}}